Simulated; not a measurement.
{"formula": "Cs2Rb2CdP2", "space_group": "R-3m", "property": "band gap", "method": {"name": "HSE06, without phonons or spin–orbit coupling, but for the values that name the coupling", "program": "dft", "known_error": "In our tests on 150 semiconductors to which it gave 1 to 4 eV, HSE06 missed the measured gap by 0.3 eV on average, and was up to about 1 eV too narrow in ionic ones."}, "notes": ["Coordinates of k are in the reciprocal axes of the conventional cell."], "values": {"band_gap_eV": 1.32, "gap_type": "indirect", "valence_top_at": "zone-boundary point k = (0.5, 0, 0.5)", "conduction_bottom_at": "Γ", "least_direct_gap_eV": 1.59, "least_direct_gap_at": "Γ", "band_gap_with_spin_orbit_eV": 1.32}, "structure": {"cell": {"a": 5.963, "c": 28.667}, "sites": [["Cs", "6c", 0, 0, 0.2069], ["Rb", "6c", 0, 0, 0.3855], ["Cd", "3a", 0, 0, 0], ["P", "6c", 0, 0, 0.0834]], "relaxed_in": "r²SCAN+rVV10", "starting_structure": "a calculated one from the Open Quantum Materials Database"}, "ground_state": {"method": "r²SCAN+rVV10", "program": "dft", "energy_above_hull_meV_per_atom": 0, "band_gap_eV": 0.9, "magnetic_order": "none"}, "notes_on_the_results": {"notes": ["Spin–orbit coupling doesn't change the gap in r²SCAN on this structure, and so is taken not to change HSE06's."]}, "run_times": {"this_property": ["HSE06 single point with band energies (7 atoms, 64 k-points, bands at 2 k-points): 19 s on 16 vCPUs (Intel Xeon).", "r²SCAN single point, 2 runs (7 atoms): 5 s (32 k-points) and 11 s (196 k-points) on 4 vCPUs.", "r²SCAN single point with band energies, 2 runs (7 atoms, 32 k-points): 7 s (bands at 19 k-points) and 22 s (bands at 40 k-points) on 4 vCPUs.", "r²SCAN+SOC single point with band energies (7 atoms, 32 k-points, with a search for the band edges over many further k-points): 5 s on 16 vCPUs (AMD EPYC).", "Together these used 9.4 vCPU-minutes.", "Of these, the runs added for a study of the band edges with spin–orbit coupling (methods run: r²SCAN, r²SCAN+SOC) used 4.3 vCPU-minutes.", "A calculation may also rest on runs that weren't added for it."]}}